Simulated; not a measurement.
{"material": "amorphous SiO₂/largely crystalline HfO₂ with an oxide layer of 75% Sr and 25% Ti", "family": "dipole layers between amorphous silica and largely crystalline hafnia", "design": {"dopant": "Ti", "codopant": "Sr", "share": 75}, "added_cations_1e14_per_cm2": {"Sr": 5.44, "Ti": 1.81}, "method": "Learned potentials made this structure. NEP89 quenched the two films, and PET-MAD relaxed them, and then, with every mass set to 25 u, melted the middle of the stack at 5000 K, held it at 3200 K for 4.5 ps, cooled it to 1400 K in 9 ps and then to 100 K, and relaxed it. r²SCAN at 500 eV (PAW, Γ point, dipole correction) then relaxed it for up to 12 steps, towards 0.12 eV/Å. Atoms tagged 0 stayed where the potentials put them, and those tagged 2 moved as one body. The undoped stacks' and crystalline oxides' values were calculated beforehand in the DFT code, with the same PAW files. A threshold shift is the vacuum step of a blank, which is the same stack with a layer of HfO₂, less this stack's.", "check_against_measurements": "This method missed its check: for six elements, differences between mean shifts were 0.32 V off, where 0.25 was allowed and predicting no change gives 0.44. That supports a large change's direction, and not its size. The other quantities are unchecked. Measured with Sr alone, in other stacks: the most negative of five caps of unknown dose (Kirsch et al., Applied Physics Letters, 2008), whose shifts were 0.25 to 0.6 V in size (Sivasubramani et al., VLSI Symposium 2007). Measured with Ti alone, in other stacks: about +0.25 V for 1 nm of its oxide (Maeng et al., Applied Physics Letters 96, 082905, 2010).", "limits": "There is no silicon channel, gate metal or fixed charge, and the layer was put at the interface by hand. The potentials have no explicit long-range electrostatics. PET-MAD's energies favour large dipoles more than r²SCAN's do, so it probably exaggerates differences between layers. The slab's free faces can set its gap. The melt's height is fixed by an assumed volume for each oxide, which the added thickness mostly repeats.", "note": "This is one small glass. Its step scatters from glass to glass by 0.6 to 1.2 V, depending on the layer, so only the mean of many is a prediction. A state's shares are as the DFT code divides it among the atoms, and another division would give other shares.", "zero_of_the_shifts": "The blank only adds HfO₂ to HfO₂, which should shift nothing, yet its vacuum step lies 0.26 ± 0.05 V from that of the stack with no layer, for an unknown cause. So the zero of these shifts is unsure by about that much, and those from the blank were mostly more negative than the measured ones.", "threshold_shift_of_all_cells_V": {"mean": -0.927, "standard_error": 0.08, "cells": 128, "mean_from_the_stack_with_no_layer": -0.662}, "r2SCAN": {"vacuum_step_hafnia_less_silica_eV": 0.606, "slab_gap_eV": 3.638, "highest_filled_state_shares": {"O": 0.95, "Si": 0.0, "Hf": 0.04, "Sr": 0.0, "Ti": 0.0}, "lowest_empty_state_shares": {"O": 0.7, "Si": 0.24, "Hf": 0.0, "Sr": 0.06, "Ti": 0.0}, "threshold_shift_V": -1.836, "largest_force_left_eV_per_angstrom": 0.117, "dopants": {"Sr": {"effective_coordination_number": 4.61, "oxygen_bond_angstrom": 2.506, "share_of_its_oxygens_on_Si": 0.36, "share_of_its_oxygens_on_Hf": 0.59}, "Ti": {"effective_coordination_number": 3.87, "oxygen_bond_angstrom": 1.869, "share_of_its_oxygens_on_Si": 0.11, "share_of_its_oxygens_on_Hf": 0.67}}, "Si_O_Si_bridges": 45, "oxygens_on_one_Si": 6, "O_O_bonds": 0}, "structure_from_the_learned_potentials": {"cell_angstrom": [10.5, 10.5, 29.0], "elements": "O Si O O Si Si O O O O O Si O Si O Si O O Si O O O O Si Si O Si O Si O Si O O O Si Si O O Si O O O Si O Si O Si Si Si O O O Si Si O O O Si O O O O O O O Si O O O O O O O O O Hf Hf O O O O O O O O Hf O O O O O O O Hf O O O O O O Hf Hf O O O O Hf O Hf Hf O O O Hf Hf O O O O Hf O O O Hf O Hf O O O Hf Hf Hf O Hf O Hf O Hf Hf Hf Hf O O Hf Sr Sr O O O O O O Sr O O Sr Ti Ti O Sr O Sr", "tags": "100000110010011000101101101111001010101110010001001100001110001000001010212211122222122112221212211112211111122111121221112122222222221111221111111111111111111111", "positions_angstrom": [[8.445, 9.306, 9.616], [5.124, 1.172, 6.21], [5.323, 3.706, 8.548], [8.865, 1.651, 5.913], [7.66, 2.62, 6.432], [10.136, 1.412, 6.883], [6.918, 4.921, 12.754], [3.784, 0.677, 10.309], [8.237, 4.099, 6.18], [4.528, 6.225, 8.554], [5.914, 8.833, 15.557], [8.641, 9.618, 8.04], [7.549, 8.554, 5.189], [3.726, 1.238, 11.847], [3.128, 2.762, 11.932], [0.167, 6.698, 8.574], [8.772, 8.165, 7.338], [3.753, 8.69, 9.015], [2.926, 10.045, 9.465], [9.89, 0.076, 7.762], [9.769, 4.161, 10.064], [5.241, 1.256, 12.484], [0.75, 8.021, 7.778], [8.323, 5.242, 13.485], [1.529, 9.734, 12.223], [2.434, 0.303, 8.074], [7.273, 8.683, 10.584], [7.587, 7.606, 11.674], [2.346, 3.678, 10.857], [3.441, 4.466, 10.0], [5.025, 7.752, 8.599], [9.002, 6.321, 5.37], [6.361, 1.984, 10.29], [10.246, 2.674, 7.912], [9.732, 1.284, 12.015], [6.013, 2.256, 8.745], [0.015, 10.342, 12.278], [3.163, 4.462, 7.151], [10.39, 2.731, 9.54], [1.417, 4.817, 11.551], [8.055, 1.168, 12.266], [3.552, 1.296, 5.83], [1.809, 5.321, 6.849], [2.711, 0.328, 12.718], [9.44, 5.14, 6.398], [1.423, 5.681, 8.402], [2.34, 0.419, 6.464], [10.446, 5.288, 11.073], [8.935, 7.883, 5.73], [7.305, 10.165, 7.316], [1.85, 9.535, 10.587], [9.433, 5.397, 12.27], [4.047, 4.688, 8.543], [1.264, 8.144, 6.229], [5.156, 1.198, 7.848], [0.493, 4.634, 6.128], [6.274, 7.783, 9.594], [6.604, 0.983, 11.581], [9.727, 1.524, 10.353], [9.471, 5.82, 7.876], [0.996, 1.225, 6.059], [10.416, 8.448, 5.325], [1.766, 8.473, 13.201], [2.024, 6.709, 5.982], [6.22, 2.295, 5.72], [6.49, 9.203, 6.267], [7.465, 2.416, 8.036], [5.609, 8.139, 7.123], [10.373, 6.684, 10.175], [2.268, 9.375, 5.942], [1.483, 2.767, 9.848], [5.518, 10.246, 5.533], [4.369, 5.087, 23.761], [2.658, 7.239, 18.61], [6.853, 10.336, 21.994], [8.328, 3.336, 23.381], [4.23, 6.74, 19.744], [5.021, 10.035, 17.806], [8.029, 6.785, 17.898], [1.603, 3.333, 21.995], [4.371, 8.585, 23.758], [6.85, 3.337, 21.998], [9.575, 3.345, 21.793], [4.371, 1.586, 23.758], [0.515, 8.144, 15.999], [5.738, 5.087, 22.288], [4.328, 10.338, 21.801], [3.144, 1.965, 19.074], [4.993, 8.602, 20.146], [1.603, 6.833, 21.997], [1.929, 1.581, 23.808], [9.623, 1.588, 23.747], [0.262, 5.037, 20.213], [0.49, 5.083, 22.28], [0.256, 8.584, 20.083], [7.183, 8.587, 23.809], [1.928, 5.081, 23.81], [5.151, 3.825, 17.844], [5.254, 6.68, 17.998], [5.453, 1.584, 20.158], [4.445, 3.325, 19.646], [0.493, 8.582, 22.278], [4.324, 6.838, 21.803], [5.63, 5.151, 20.117], [3.922, 6.674, 15.4], [0.326, 1.599, 20.155], [9.208, 7.037, 19.598], [1.956, 1.647, 16.328], [4.241, 10.47, 19.579], [0.493, 1.582, 22.277], [7.184, 1.585, 23.808], [8.258, 5.071, 19.785], [8.251, 8.87, 19.424], [9.392, 3.313, 19.559], [7.339, 3.393, 15.835], [1.929, 8.584, 23.809], [2.783, 8.906, 16.34], [6.852, 6.836, 21.999], [1.606, 10.334, 21.992], [4.577, 8.17, 16.756], [8.178, 3.788, 17.567], [6.684, 1.587, 15.862], [9.622, 5.088, 23.754], [1.414, 1.473, 18.159], [9.623, 8.585, 23.749], [8.329, 6.834, 23.382], [4.323, 3.341, 21.803], [9.576, 6.837, 21.793], [7.181, 5.086, 23.811], [3.074, 3.332, 23.387], [8.329, 10.334, 23.379], [5.74, 1.585, 22.287], [9.579, 10.337, 21.793], [3.075, 10.332, 23.384], [8.426, 1.531, 19.23], [6.831, 5.266, 18.279], [4.014, 3.544, 15.054], [1.538, 5.24, 18.638], [3.075, 6.832, 23.387], [5.741, 8.586, 22.286], [1.273, 8.647, 17.878], [0.195, 6.771, 18.211], [8.78, 4.076, 14.574], [9.49, 10.397, 19.733], [6.064, 7.152, 13.837], [4.267, 1.056, 15.709], [10.477, 2.42, 12.801], [3.092, 4.926, 19.843], [6.274, 5.06, 16.006], [6.41, 9.946, 11.113], [8.273, 6.624, 14.279], [2.576, 4.754, 17.001], [1.424, 3.401, 14.585], [0.452, 3.408, 18.204], [1.243, 5.957, 14.706], [7.389, 10.121, 17.129], [4.245, 4.801, 16.214], [1.881, 7.559, 14.9], [10.494, 10.357, 17.936], [9.606, 6.182, 16.097], [2.403, 10.106, 18.838], [7.31, 5.458, 10.52]]}, "structure_after_r2SCAN": {"cell_angstrom": [10.5, 10.5, 29.0], "elements": "O Si O O Si Si O O O O O Si O Si O Si O O Si O O O O Si Si O Si O Si O Si O O O Si Si O O Si O O O Si O Si O Si Si Si O O O Si Si O O O Si O O O O O O O Si O O O O O O O O O Hf Hf O O O O O O O O Hf O O O O O O O Hf O O O O O O Hf Hf O O O O Hf O Hf Hf O O O Hf Hf O O O O Hf O O O Hf O Hf O O O Hf Hf Hf O Hf O Hf O Hf Hf Hf Hf O O Hf Sr Sr O O O O O O Sr O O Sr Ti Ti O Sr O Sr", "tags": "100000110010011000101101101111001010101110010001001100001110001000001010212211122222122112221212211112211111122111121221112122222222221111221111111111111111111111", "positions_angstrom": [[8.435, 9.339, 9.605], [5.124, 1.172, 6.21], [5.323, 3.706, 8.548], [8.865, 1.651, 5.913], [7.66, 2.62, 6.432], [10.136, 1.412, 6.883], [6.754, 4.925, 12.501], [3.766, 0.652, 10.287], [8.237, 4.099, 6.18], [4.528, 6.225, 8.554], [5.504, 9.026, 15.235], [8.641, 9.618, 8.04], [7.549, 8.554, 5.189], [3.652, 1.231, 11.813], [3.112, 2.764, 11.88], [0.167, 6.698, 8.574], [8.772, 8.165, 7.338], [3.753, 8.69, 9.015], [2.906, 10.038, 9.447], [9.89, 0.076, 7.762], [9.746, 4.211, 10.015], [5.151, 1.222, 12.467], [0.75, 8.021, 7.778], [8.089, 5.293, 13.328], [1.373, 9.804, 12.09], [2.434, 0.303, 8.074], [7.279, 8.694, 10.574], [7.653, 7.572, 11.58], [2.287, 3.681, 10.853], [3.372, 4.451, 9.957], [5.025, 7.752, 8.599], [9.002, 6.321, 5.37], [6.31, 1.948, 10.279], [10.246, 2.674, 7.912], [9.59, 1.369, 11.934], [6.013, 2.256, 8.745], [-0.112, 10.447, 12.159], [3.163, 4.462, 7.151], [10.327, 2.758, 9.539], [1.369, 4.84, 11.533], [7.953, 1.203, 12.276], [3.552, 1.296, 5.83], [1.809, 5.321, 6.849], [2.582, 0.339, 12.628], [9.44, 5.14, 6.398], [1.423, 5.681, 8.402], [2.34, 0.419, 6.464], [10.388, 5.313, 11.077], [8.935, 7.883, 5.73], [7.305, 10.165, 7.316], [1.736, 9.584, 10.472], [9.325, 5.408, 12.225], [4.047, 4.688, 8.543], [1.264, 8.144, 6.229], [5.156, 1.198, 7.848], [0.493, 4.634, 6.128], [6.27, 7.814, 9.574], [6.519, 0.966, 11.588], [9.535, 1.58, 10.268], [9.471, 5.82, 7.876], [0.996, 1.225, 6.059], [10.416, 8.448, 5.325], [1.524, 8.489, 12.974], [2.024, 6.709, 5.982], [6.22, 2.295, 5.72], [6.49, 9.203, 6.267], [7.465, 2.416, 8.036], [5.609, 8.139, 7.123], [10.363, 6.708, 10.164], [2.268, 9.375, 5.942], [1.411, 2.736, 9.884], [5.518, 10.246, 5.533], [3.863, 5.461, 23.458], [2.204, 7.585, 18.315], [6.347, 10.709, 21.69], [7.822, 3.71, 23.077], [3.766, 7.094, 19.451], [4.589, 10.317, 17.495], [7.574, 7.166, 17.584], [1.097, 3.706, 21.691], [3.865, 8.958, 23.454], [6.344, 3.711, 21.695], [9.069, 3.718, 21.49], [3.865, 1.96, 23.455], [0.097, 8.385, 15.739], [5.232, 5.461, 21.985], [3.822, 10.712, 21.498], [2.726, 2.333, 18.667], [4.531, 8.958, 19.841], [1.097, 7.206, 21.694], [1.423, 1.954, 23.505], [9.117, 1.962, 23.443], [-0.199, 5.365, 19.913], [-0.016, 5.457, 21.976], [-0.233, 8.967, 19.781], [6.677, 8.961, 23.506], [1.422, 5.454, 23.506], [4.782, 4.151, 17.546], [4.802, 7.015, 17.705], [4.964, 1.943, 19.855], [3.984, 3.677, 19.347], [-0.013, 8.956, 21.974], [3.818, 7.212, 21.499], [5.16, 5.512, 19.811], [3.462, 6.93, 15.157], [-0.14, 1.975, 19.836], [8.736, 7.437, 19.322], [1.468, 1.916, 16.062], [3.801, 10.812, 19.273], [-0.013, 1.956, 21.974], [6.678, 1.959, 23.505], [7.794, 5.48, 19.512], [7.765, 9.254, 19.12], [8.919, 3.694, 19.269], [6.878, 3.651, 15.652], [1.423, 8.958, 23.505], [2.347, 9.211, 16.051], [6.346, 7.209, 21.695], [1.1, 10.707, 21.688], [4.136, 8.478, 16.456], [7.731, 4.152, 17.339], [6.229, 1.855, 15.675], [9.116, 5.462, 23.451], [0.936, 1.82, 17.896], [9.117, 8.958, 23.446], [7.823, 7.208, 23.078], [3.817, 3.715, 21.5], [9.07, 7.211, 21.489], [6.675, 5.459, 23.508], [2.568, 3.706, 23.084], [7.823, 10.708, 23.075], [5.234, 1.959, 21.983], [9.073, 10.71, 21.489], [2.569, 10.706, 23.081], [7.938, 1.928, 18.993], [6.391, 5.645, 18.023], [3.579, 3.801, 14.811], [1.086, 5.589, 18.378], [2.569, 7.206, 23.084], [5.235, 8.96, 21.983], [0.81, 8.997, 17.602], [-0.257, 7.132, 17.981], [8.462, 4.149, 14.46], [8.99, 10.788, 19.438], [5.739, 7.171, 13.704], [3.778, 1.354, 15.564], [10.334, 2.562, 12.618], [2.634, 5.28, 19.562], [5.836, 5.363, 15.66], [6.383, 9.925, 11.118], [7.952, 6.681, 14.082], [2.17, 5.023, 16.777], [0.97, 3.672, 14.512], [-0.023, 3.778, 17.876], [0.81, 6.146, 14.543], [6.981, 10.299, 16.782], [3.811, 5.075, 15.963], [1.502, 7.731, 14.726], [10.017, 10.7, 17.636], [9.228, 6.372, 15.938], [1.952, 10.466, 18.547], [7.314, 5.495, 10.357]]}, "run_times": ["melt and quench of 2 cells with the learned potential PET-MAD, 64 runs (162 atoms): 2,042 to 5,028 s each on 4 vCPUs (AMD EPYC, Intel Xeon).", "r²SCAN relaxation, 128 runs (162 atoms): 118 to 1,230 s each on 16 vCPUs (AMD EPYC, Intel Xeon).", "HSE06 single point, 4 runs (162 atoms): 370 to 527 s each on 16 vCPUs (AMD EPYC)."]}